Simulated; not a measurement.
{"series": "Molecular crystals with B bonded to C, and no metal", "what_changes": "the molecule", "about": "These values are gathered from the members' own records, and the series may have further members that aren't given here. A pair of members is compared in the methods that have both. The methods disagree on it if two put it in opposite orders, each by more than any stated margin, and it's otherwise too close to tell if one is within that margin. Signs are counted likewise. A percentage is null where the mean size is within the margin. Agreement between methods doesn't show that they're right.", "quantities": [{"quantity": "the static energy of sublimation, in kJ/mol", "methods_and_checks": ["Plane-wave PAW DFT in VASP 6.6.1, at 520 eV, without spin–orbit coupling. rev-vdW-DF2 relaxed the crystal, with its cell and in its starting symmetry unless a mode at Γ proved clearly unstable, and the free molecule. r²SCAN-D4, r²SCAN+rVV10 and, in all but the dearest crystals, PBE0-D4 are single points on those structures. The compound is taken to stay this crystal and to evaporate whole: melting, other crystal forms, the loss of a ligand and decomposition weren't calculated, so a value doesn't show that it can be sublimed. In a check against measurements, rev-vdW-DF2 met our marks for enthalpies and temperatures, but missed our mark for changes between like compounds. They're mostly halides, carbonyls, cyclopentadienyls and β-diketonates, with no amide or alkoxide. Some vibrations, single points and gases' shapes were redone after its first scores. On 69 measured crystals the enthalpy's mean error was 13% in rev-vdW-DF2, 13% in r²SCAN-D4, 19% in r²SCAN+rVV10 and 11% in PBE0-D4, with biases of +8%, +3%, +17% and +3%. Part of that is the measurements', as two of one compound differ by 13% on average, in the 39 that have several. In rev-vdW-DF2 the change between 92 like pairs was off by 14 kJ/mol (81% of its mean size), with the right sign in 40 of the 53 changes of 10 kJ/mol or more. On 29, the kelvins at which a measured pressure is reached were off by 8%, 12%, 8% and 12%, in that order of methods, and the pressures by a mean 1.0, 1.6, 1.0 and 1.7 powers of ten. For the 16 metal-organics, hypothetical packings included, log10 of the calculated pressure over the measured one averaged +1.2, +1.9, +0.1 and +2.4, and 9 M(acac)3's entropies of sublimation were 12 to 20% too high, which r²SCAN+rVV10's high enthalpies offset. Hypothetical packings were off by 24% in 25 enthalpies and 15% in 6 temperatures, in rev-vdW-DF2. The worst temperature, ZrBr4's, was off by -44%."], "members": [{"member": "C3H9B (CB(C)C) in C2/c, COD 4061998", "note": "The relaxed volume is unusually far from the measured one.", "rev-vdW-DF2": 37.2, "r²SCAN-D4": 32.5, "r²SCAN+rVV10": 36.5, "PBE0-D4": 31.2}, {"member": "C12H27B (CC(C)(C)B(C(C)(C)C)C(C)(C)C) in P6_3/m, COD 4061712", "rev-vdW-DF2": 78.8, "r²SCAN-D4": 67.5, "r²SCAN+rVV10": 79.7, "PBE0-D4": 60.6}], "agreement": {"margin": 2.0, "all methods": {"on_each_member's_sign": {"agree": 2, "disagree": 0}, "on_each_pair's_order": {"agree": 1, "disagree": 0}}, "r²SCAN-D4 against rev-vdW-DF2": {"on_each_member's_sign": {"agree": 2, "disagree": 0}, "on_each_pair's_order": {"agree": 1, "disagree": 0}, "mean_difference": -8.0, "mean_absolute_difference_as_percent_of_the_mean_size": 13.8, "mean_absolute_difference_in_changes_between_members_as_percent_of_their_mean_size": 15.9}, "r²SCAN+rVV10 against rev-vdW-DF2": {"on_each_member's_sign": {"agree": 2, "disagree": 0}, "on_each_pair's_order": {"agree": 1, "disagree": 0}, "mean_difference": 0.1, "mean_absolute_difference_as_percent_of_the_mean_size": 1.4, "mean_absolute_difference_in_changes_between_members_as_percent_of_their_mean_size": 3.8}, "PBE0-D4 against rev-vdW-DF2": {"on_each_member's_sign": {"agree": 2, "disagree": 0}, "on_each_pair's_order": {"agree": 1, "disagree": 0}, "mean_difference": -12.1, "mean_absolute_difference_as_percent_of_the_mean_size": 20.9, "mean_absolute_difference_in_changes_between_members_as_percent_of_their_mean_size": 29.3}}}, {"quantity": "the temperature at which the crystal's vapour pressure is 133 Pa, in K", "methods_and_checks": ["Plane-wave PAW DFT in VASP 6.6.1, at 520 eV, without spin–orbit coupling. rev-vdW-DF2 relaxed the crystal, with its cell and in its starting symmetry unless a mode at Γ proved clearly unstable, and the free molecule. r²SCAN-D4, r²SCAN+rVV10 and, in all but the dearest crystals, PBE0-D4 are single points on those structures. The compound is taken to stay this crystal and to evaporate whole: melting, other crystal forms, the loss of a ligand and decomposition weren't calculated, so a value doesn't show that it can be sublimed. Every method shares rev-vdW-DF2's harmonic vibrations. The crystal has no thermal expansion or disorder, which overstates the entropy of sublimation and the pressure. The gas is ideal, with one conformer and any mirror image. Above its melting point the real pressure is the liquid's, which is lower. In a check against measurements, rev-vdW-DF2 met our marks for enthalpies and temperatures, but missed our mark for changes between like compounds. They're mostly halides, carbonyls, cyclopentadienyls and β-diketonates, with no amide or alkoxide. Some vibrations, single points and gases' shapes were redone after its first scores. On 69 measured crystals the enthalpy's mean error was 13% in rev-vdW-DF2, 13% in r²SCAN-D4, 19% in r²SCAN+rVV10 and 11% in PBE0-D4, with biases of +8%, +3%, +17% and +3%. Part of that is the measurements', as two of one compound differ by 13% on average, in the 39 that have several. In rev-vdW-DF2 the change between 92 like pairs was off by 14 kJ/mol (81% of its mean size), with the right sign in 40 of the 53 changes of 10 kJ/mol or more. On 29, the kelvins at which a measured pressure is reached were off by 8%, 12%, 8% and 12%, in that order of methods, and the pressures by a mean 1.0, 1.6, 1.0 and 1.7 powers of ten. For the 16 metal-organics, hypothetical packings included, log10 of the calculated pressure over the measured one averaged +1.2, +1.9, +0.1 and +2.4, and 9 M(acac)3's entropies of sublimation were 12 to 20% too high, which r²SCAN+rVV10's high enthalpies offset. Hypothetical packings were off by 24% in 25 enthalpies and 15% in 6 temperatures, in rev-vdW-DF2. The worst temperature, ZrBr4's, was off by -44%."], "members": [{"member": "C3H9B (CB(C)C) in C2/c, COD 4061998", "note": "The relaxed volume is unusually far from the measured one.", "rev-vdW-DF2": 156.0, "r²SCAN-D4": 135.0, "r²SCAN+rVV10": 153.0, "PBE0-D4": 129.0}, {"member": "C12H27B (CC(C)(C)B(C(C)(C)C)C(C)(C)C) in P6_3/m, COD 4061712", "rev-vdW-DF2": 317.0, "r²SCAN-D4": 270.0, "r²SCAN+rVV10": 322.0, "PBE0-D4": 242.0}], "agreement": {"margin": 5.0, "all methods": {"on_each_member's_sign": {"agree": 2, "disagree": 0}, "on_each_pair's_order": {"agree": 1, "disagree": 0}}, "r²SCAN-D4 against rev-vdW-DF2": {"on_each_member's_sign": {"agree": 2, "disagree": 0}, "on_each_pair's_order": {"agree": 1, "disagree": 0}, "mean_difference": -34.0, "mean_absolute_difference_as_percent_of_the_mean_size": 14.4, "mean_absolute_difference_in_changes_between_members_as_percent_of_their_mean_size": 16.1}, "r²SCAN+rVV10 against rev-vdW-DF2": {"on_each_member's_sign": {"agree": 2, "disagree": 0}, "on_each_pair's_order": {"agree": 1, "disagree": 0}, "mean_difference": 1.0, "mean_absolute_difference_as_percent_of_the_mean_size": 1.7, "mean_absolute_difference_in_changes_between_members_as_percent_of_their_mean_size": 5.0}, "PBE0-D4 against rev-vdW-DF2": {"on_each_member's_sign": {"agree": 2, "disagree": 0}, "on_each_pair's_order": {"agree": 1, "disagree": 0}, "mean_difference": -51.0, "mean_absolute_difference_as_percent_of_the_mean_size": 21.6, "mean_absolute_difference_in_changes_between_members_as_percent_of_their_mean_size": 29.8}}}]}